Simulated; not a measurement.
{"formula": "Ga2O3", "space_group": "C2/m", "property": "a dopant's or impurity's charge states, levels and formation energy", "of": {"defect": "B on Ga's site", "site": ["Ga", "4i", 0.0905, 0, 0.2948]}, "series": ["Guests on Ga's site in Ga2O3 (C2/m)", "B on Ga's site in different crystals"], "results": {"r²SCAN": {"method": {"name": "r²SCAN supercell at one k-point, searched from several starting structures in PBEsol, corrected for its size, and set against HSE06's band edges, with the energies of the states that are stable or nearly so from a larger supercell of 160 atoms", "program": "VASP 6.6.1 for the supercells and the alignment of the band edges, and our DFT code for the host's permittivities, gap in HSE06 and competing phases, with our own scripts for the search, the relaxations and the size correction", "known_error": "As it's run here, against 16 measured levels of s and p elements on a site (12 in Si or Ge), this method was 0.09 eV off on average, or 7% of the gap (34% at worst), where guessing mid-gap is 31% off. That passed our mark. It gave no value for 2 more. The tests of the method as it's run here weren't blind: the calculation, and our rules for which values count, were refined after results on those cases had been seen, though nothing was fitted to them. Localised holes have come out as much as 0.8 eV too deep, which for Zn in Ga₂O₃ was 108% of the measured depth. Formation energies were checked only for 8 interstitial 3d metals in Si, and were 0.43 eV (16%) from measured ones on average, and mostly too low.", "formation_energies": "They are VASP's, all raised by 0.10 eV, which is our DFT code's difference from it on single points at a charge of 0, each with its own elements. That is because VASP's PAW files here are lighter."}, "values": {"host_band_gap_in_HSE06_eV": 4.2, "stable_charges": [1, 0], "transition_levels": [{"charges": "+1/0", "rests_on": "the carrier's orbital in the distorted cell without it, which avoids self-interaction", "above_valence_band_eV": 1.15, "below_conduction_band_eV": 3.04, "kind": "hole localised at the defect"}], "formation_energy_with_fermi_level_at_valence_band_top_eV": {"+2": 0.06, "+1": -0.1, "0": 1.05}, "formation_energy_with_fermi_level_in_mid_gap_eV": 1.05, "growth_for_these_energies": {"favours_the_defect": "most", "chemical_potentials_from_elements_at_0_K_eV": {"B": -1.44, "Ga": -0.17}, "in_equilibrium_with": ["solid GaBO₃ from the Materials Project"]}, "unpaired_electrons": {"+1": 1, "0": 0}, "capture_of_a_carrier": {"charge_before": 1, "captures": "electron", "zero_phonon_line_eV": 3.04, "relaxation_energy_eV": 1.14, "mean_phonon_energy_meV": 62, "huang_rhys_factor": 18.2, "classical_barrier_to_nonradiative_capture_eV": 0.8, "emission_peak_if_radiative_eV": 1.91, "emission_width_at_300_K_eV": 0.69}}, "bader_charges": {"method": "Bader's partition of r²SCAN's density in our DFT code, on VASP's structures and spins, in units of e. They are usually much smaller than formal charges.", "by_the_cell's_charge": {"0": {"guest": 2.42, "atom_that_it_replaces": 1.95, "nearest_neighbours": [{"element": "O", "count": 3, "mean_charge": -1.5, "in_the_perfect_crystal": -1.33}]}}}, "second_code": {"method": "Our DFT code repeated the stable states in r²SCAN as single points on VASP's structures and spins, with its own PAW files and its own energies of the elements. It then searched each for a lower electronic state, with the spin free and the atoms held. The structures, the band edges, any change in a larger supercell and any hydrogen-like estimate are taken from the first calculation, so those aren't checked. For a localised carrier only the closed shell at its structure was repeated, since its energy is taken from that.", "levels_above_valence_band": {"(+1/0)": {"VASP_eV": 1.15, "dft_eV": 1.15, "difference_as_percent_of_the_gap": 0.0}}, "formation_energy_from_the_elements_in_mid_gap": {"VASP_eV": -0.31, "dft_eV": -0.22, "difference_as_percent": 30.3}, "search_by_charge": {"0": "It found no state more than 0.05 eV lower."}}}, "HSE06": {"method": {"name": "HSE06 supercell at one k-point, with the atoms relaxed from where r²SCAN left them after a search in PBEsol, and corrected for its size, with r²SCAN's changes of energy in a larger supercell of 160 atoms", "program": "Our DFT code, after the semilocal runs in VASP 6.6.1, with our own scripts for the search, the relaxations and the size correction", "known_error": "As it's run here, against 18 measured levels of s and p elements on a site (13 in Si or Ge), this method was 0.08 eV off on average, or 9% of the gap (36% at worst), and mostly too high, where guessing mid-gap is 32% off. That passed our mark. The tests of the method as it's run here weren't blind: the calculation, and our rules for which values count, were refined after results on those cases had been seen, though nothing was fitted to them. It usually binds a localised hole less deeply than the study in r²SCAN does."}, "values": {"host_band_gap_eV": 4.21, "stable_charges": [2, 1, 0], "transition_levels": [{"charges": "+2/+1", "above_valence_band_eV": 0.46, "below_conduction_band_eV": 3.75}, {"charges": "+1/0", "above_valence_band_eV": 0.86, "below_conduction_band_eV": 3.35}], "capture_of_a_carrier": {"charge_before": 1, "captures": "electron", "zero_phonon_line_eV": 3.35, "relaxation_energy_eV": 1.33, "mean_phonon_energy_meV": 61, "huang_rhys_factor": 21.9, "classical_barrier_to_nonradiative_capture_eV": 0.76, "emission_peak_if_radiative_eV": 2.01, "emission_width_at_300_K_eV": 0.74}, "further_charges_may_be_stable": true}}, "DD-RSH-CAM": {"method": {"name": "DD-RSH-CAM supercell at one k-point, with the atoms relaxed from where r²SCAN left them after a search in PBEsol, and corrected for its size, with r²SCAN's changes of energy in a larger supercell of 160 atoms", "program": "Our DFT code, after the semilocal runs in VASP 6.6.1, with our own scripts for the search, the relaxations and the size correction", "known_error": "As it's run here, against 16 measured levels of s and p elements on a site (13 in Si or Ge), this method was 0.10 eV off on average, or 10% of the gap (42% at worst), and mostly too high, where guessing mid-gap is 31% off. That passed our mark. It gave no value for 2 more. The tests of the method as it's run here weren't blind: the calculation, and our rules for which values count, were refined after results on those cases had been seen, though nothing was fitted to them. Localised holes have come out over 1 eV too deep, which for Li in MgO is over 150% of the measured depth."}, "values": {"host_band_gap_eV": 5.72, "stable_charges": [2, 1, 0], "transition_levels": [{"charges": "+2/+1", "above_valence_band_eV": 1.34, "below_conduction_band_eV": 4.38}, {"charges": "+1/0", "above_valence_band_eV": 2.18, "below_conduction_band_eV": 3.54}], "capture_of_a_carrier": {"charge_before": 1, "captures": "electron", "zero_phonon_line_eV": 3.54, "relaxation_energy_eV": 1.47, "mean_phonon_energy_meV": 61, "huang_rhys_factor": 24.1, "classical_barrier_to_nonradiative_capture_eV": 0.73, "emission_peak_if_radiative_eV": 2.07, "emission_width_at_300_K_eV": 0.78}, "further_charges_may_be_stable": true}}}, "agreement": "The functionals r²SCAN, HSE06 and DD-RSH-CAM agree that this defect can turn positive (a donor level), but not on its charges: in r²SCAN it is stable at a charge of +1 and 0; in HSE06 and DD-RSH-CAM at +2, +1 and 0. A level counts here however deep it is, and needn't dope the crystal. Further charges may be stable in HSE06 and DD-RSH-CAM. Of the levels that can be compared, (+1/0) differs most: r²SCAN, HSE06 and DD-RSH-CAM put it 27%, 20% and 38% of the way up their gaps, and differ by 18% of the gap. These results aren't independent: the hybrids start from r²SCAN's structures and spins, or from each other's, and try no other charge, and r²SCAN takes HSE06's band edges.", "formation_energy_from_the_elements_in_mid_gap": {"about": "The guest comes from its element at 0 K, and any atom that it replaces returns to its own, so no compound limits their chemical potentials. The Fermi level is in the middle of HSE06's gap, and each method has its own lowest charge there. The elements have r²SCAN's structures and magnetic orders in each method, but for weak moments and moves worth under 0.05 eV, and any change that r²SCAN found in a larger supercell is added in each. Unless it's noted otherwise, the r²SCAN and rev-vdW-DF2 values are VASP's, shifted by our DFT code's difference from it on single points in r²SCAN. The HSE06 value comes from the same code and supercells as its levels, with no dispersion forces. The rev-vdW-DF2 value comes from single points in VASP on r²SCAN's structures and spins, at each charge within 0.5 eV of the lowest in r²SCAN. HSE06's and rev-vdW-DF2's formation energies haven't been checked against measurements.", "r²SCAN": {"program": "VASP, shifted towards our DFT code", "charge": 0, "energy_eV": -0.22}, "HSE06": {"program": "our DFT code", "charge": 0, "energy_eV": -0.35, "by_charge_with_fermi_level_at_valence_band_top_eV": {"+2": -1.67, "+1": -1.21, "0": -0.35}}, "rev-vdW-DF2": {"program": "VASP, shifted towards our DFT code", "charge": 0, "energy_eV": -0.48}, "agreement": {"on_the_sign": "they agree", "spread_eV": 0.26, "spread_as_percent_of_the_mean_size": 74}}, "explaining_quantities": {"about": "These are for the first supercell, and the charges that came out stable, except those whose energy is only an estimate. Each functional relaxes from the last one's structure, and stops once it's predicted to gain under 8 meV more (16 in r²SCAN, after its first step), so distances may be a few hundredths of an Å off its own minimum, or still the last one's. One k-point can split bonds that should be equal, by as much as 6% for a soft centre in a narrow gap, and so a splitting of that size doesn't show a real distortion. A guest's move off its site may be false too. Orbitals are Kohn–Sham ones at the supercell's one k-point, which misses the band edges, and count from that functional's own valence-band top with no correction for the cell's charge, so they aren't transition levels. The nearest atoms needn't all be bonded.", "host_band_edges_on_r²SCAN's_structure_with_the_mean_potentials_aligned": {"r²SCAN": {"valence_band_top_eV": 0.0, "conduction_band_bottom_eV": 3.0}, "HSE06": {"valence_band_top_eV": -0.86, "conduction_band_bottom_eV": 3.34}}, "host_static_permittivity_in_r²SCAN_principal_values": [10.1, 10.5, 12.4], "r²SCAN": {"moments_and_shares": "within VASP's atomic spheres", "nearest_atoms_of_the_replaced_atom_Å": {"O": [1.84, 1.84, 1.84, 1.87]}, "by_charge": {"+1": {"nearest_atoms_Å": {"O": [1.37, 1.41, 1.41, 2.74]}, "guest_off_its_site_Å": 0.66, "largest_move_of_a_host_atom_Å": 0.36, "percent_of_the_trapped_carrier_on_the_guest": 0}, "0": {"nearest_atoms_Å": {"O": [1.39, 1.42, 1.42, 2.45]}, "guest_off_its_site_Å": 0.52, "largest_move_of_a_host_atom_Å": 0.34, "the_cell's_moment_μB": 0, "highest_filled_orbital": {"eV": 0.07, "percent_on_the_guest": 0}, "lowest_empty_orbital": {"eV": 3.87, "percent_on_the_guest": 0}}}}, "HSE06": {"moments_and_shares": "Hirshfeld's and Voronoi's, in our DFT code", "nearest_atoms_of_the_replaced_atom_Å": {"O": [1.83, 1.84, 1.84, 1.87]}, "by_charge": {"+2": {"nearest_atoms_Å": {"O": [1.41, 1.41, 1.51, 1.55]}, "guest_off_its_site_Å": 0.41, "largest_move_of_a_host_atom_Å": 0.91, "the_cell's_moment_μB": 0, "highest_filled_orbital": {"eV": -0.06, "percent_on_the_guest": 0}, "lowest_empty_orbital": {"eV": 4.86, "percent_on_the_guest": 0}}, "+1": {"nearest_atoms_Å": {"O": [1.37, 1.41, 1.41, 2.72]}, "guest_off_its_site_Å": 0.66, "largest_move_of_a_host_atom_Å": 0.36, "the_cell's_moment_μB": 1, "moment_on_the_guest_μB": 0.01, "highest_filled_orbital": {"eV": -0.05, "percent_on_the_guest": 0}, "lowest_empty_orbital": {"eV": 2.13, "percent_on_the_guest": 1}}, "0": {"nearest_atoms_Å": {"O": [1.39, 1.41, 1.42, 2.52]}, "guest_off_its_site_Å": 0.55, "largest_move_of_a_host_atom_Å": 0.34, "the_cell's_moment_μB": 0, "highest_filled_orbital": {"eV": 0.14, "percent_on_the_guest": 1}, "lowest_empty_orbital": {"eV": 5.09, "percent_on_the_guest": 0}}}}, "DD-RSH-CAM": {"moments_and_shares": "Hirshfeld's and Voronoi's, in our DFT code", "nearest_atoms_of_the_replaced_atom_Å": {"O": [1.83, 1.83, 1.83, 1.87]}, "by_charge": {"+2": {"nearest_atoms_Å": {"O": [1.4, 1.41, 1.49, 1.54]}, "guest_off_its_site_Å": 0.43, "largest_move_of_a_host_atom_Å": 0.93, "the_cell's_moment_μB": 0, "highest_filled_orbital": {"eV": -0.06, "percent_on_the_guest": 0}, "lowest_empty_orbital": {"eV": 6.47, "percent_on_the_guest": 0}}, "+1": {"nearest_atoms_Å": {"O": [1.36, 1.4, 1.4, 2.74]}, "guest_off_its_site_Å": 0.67, "largest_move_of_a_host_atom_Å": 0.37, "the_cell's_moment_μB": 1, "moment_on_the_guest_μB": 0.01, "highest_filled_orbital": {"eV": -0.05, "percent_on_the_guest": 0}, "lowest_empty_orbital": {"eV": 4.6, "percent_on_the_guest": 2}}, "0": {"nearest_atoms_Å": {"O": [1.38, 1.41, 1.41, 2.61]}, "guest_off_its_site_Å": 0.58, "largest_move_of_a_host_atom_Å": 0.34, "the_cell's_moment_μB": 0, "highest_filled_orbital": {"eV": 0.19, "percent_on_the_guest": 1}, "lowest_empty_orbital": {"eV": 6.65, "percent_on_the_guest": 0}}}}}, "structure": {"host": {"relaxed_in": "r²SCAN", "relaxed_by": "our DFT code", "cell": {"a": 12.256, "b": 3.04, "c": 5.809, "beta": 103.81}, "sites": [["Ga", "4i", 0.0905, 0, 0.2948], ["Ga", "4i", 0.3413, 0, 0.1856], ["O", "4i", 0.1642, 0, 0.6091], ["O", "4i", 0.1733, 0, 0.0635], ["O", "4i", 0.4963, 0, 0.7562]], "starting_structure": "a measured one from the Crystallography Open Database"}, "defect_in_r²SCAN": {"supercell_vectors_Å": [[7.517, 1.52, -5.638], [-6.128, 7.599, -0.002], [4.74, 7.599, 5.643]], "the_16_nearest_atoms_from_the_guest_by_charge_Å": {"+1": [["O", 0.73, 0.0, 1.16], ["O", -0.4, 1.21, -0.6], ["O", -0.38, -1.21, -0.61], ["O", 1.96, -0.02, -1.91], ["O", -2.79, 0.0, 0.1], ["O", -1.32, -1.51, 2.17], ["Ga", 0.52, 2.88, -0.42], ["O", -1.32, 1.51, 2.17], ["Ga", 0.53, -2.88, -0.44], ["Ga", 0.58, -1.53, 2.51], ["Ga", -2.33, 0.0, 1.89], ["Ga", 0.58, 1.53, 2.51], ["Ga", -2.43, -1.48, -1.08], ["Ga", -2.43, 1.48, -1.08], ["O", -2.25, -0.01, -2.46], ["O", 0.96, -3.01, 1.33]], "0": [["O", 0.66, 0.0, 1.23], ["O", -0.51, 1.23, -0.51], ["O", -0.51, -1.22, -0.51], ["O", 1.76, -0.01, -1.69], ["O", -2.91, 0.01, 0.2], ["Ga", 0.43, 2.88, -0.32], ["Ga", 0.41, -2.88, -0.34], ["Ga", 0.48, -1.53, 2.58], ["Ga", 0.48, 1.53, 2.6], ["O", -1.42, -1.51, 2.26], ["O", -1.41, 1.52, 2.27], ["Ga", -2.52, -1.47, -0.98], ["Ga", -2.53, 1.49, -0.98], ["Ga", -2.43, 0.01, 1.98], ["O", -2.36, 0.0, -2.37], ["O", 0.85, -3.02, 1.43]]}}}, "notes": {"on all the methods": ["Charges from +2 to −2 were calculated, in a supercell of 80 atoms whose images lie 9.5 Å apart. There, at one mean-value k-point, away from Γ, VASP relaxed 115 defect structures with PBEsol, and then, with r²SCAN, the best at each charge that the defect held. A relaxation stops, often at its first step in the second functional, once it is predicted to gain under 4 meV more in the first or 8 meV in the second (16 after its first step), and that gain is counted. One that runs out of steps may have up to 50 meV left. The size correction (after Kumagai and Oba) uses a static permittivity of 10.1 to 12.5 by axis. Of the structures in PBEsol, 28 began from random distortions on the reported site, at charges of +2, +1 and 0, and 22 of these came to no usable end. Where PBEsol left other forms near the best there, the lowest few were relaxed in r²SCAN too. Last, four in PBEsol began from the best structure of a nearby charge. That stage, with its finds carried to nearby charges, lowered the first supercell's own state by 0.12 eV at 0. Each of two sites of Ga had its own search through the charges. The numbers here are for the site Ga1, on which the defect costs least in r²SCAN, to within 0.1 eV, in mid-gap.", "The levels on the other site are only for information, and are from r²SCAN's energies in the first supercell, counted from HSE06's valence-band top. On Ga2 it costs 1.17 eV more in mid-gap, and has (+4/+3) at 0.15 eV; (+3/+1) unsettled at 0.37 eV; (+1/0) at 1.09 eV.", "An electron that might trap itself beside it wasn't sought.", "Only the nearest neighbours are listed, so longer bonds may be left out.", "An element's sites are numbered in the order in which the structure lists them.", "Every value leaves out spin–orbit coupling, which in r²SCAN hardly changes the host's gap.", "The host was relaxed with its symmetry kept. On a coarser k-mesh that both codes took, VASP's gap with the supercell's PAW files differs from our DFT code's in HSE06 by −0.022 eV (−0.5%), and in DD-RSH-CAM by −0.020 eV (−0.4%).", "DD-RSH-CAM's share of exact exchange comes from the electronic permittivity in r²SCAN, and wasn't made self-consistent. Fitted to the screening in the random-phase approximation on r²SCAN's bands, its inverse range is 1.48 Å⁻¹.", "The search can still miss a lower structure. In 91 settled defects of a random sample, twelve further random starting structures at each charge that they held lowered the least energy at some Fermi level by over 0.1 eV in 11, in r²SCAN's first supercell. The median of those falls was 0.4 eV (17% of the gap), and the largest 1.9 eV. Counting unstable charges too, 27 of 424 states fell by over 0.1 eV. This record's values include no such further random structures.", "At a charge of 0, the stage with random starts replaced the search's earlier state, for a gain of under 0.5 eV. That earlier state didn't go on to any larger supercell or hybrid, where it could be the lower. ", "To scale any error here, 0.1 eV is 2.4% of this crystal's gap in HSE06. The tests and other runs of ours that the methods' notes cite mostly used earlier builds of the programs."], "on r²SCAN": ["Aligned by the mean electrostatic potential, HSE06's valence-band top lies 0.86 eV below r²SCAN's, and its conduction-band bottom 0.34 eV above r²SCAN's, whose gap is 3.00 eV with the supercell's settings. Unless it is said below, a deep level stays put while those edges move, so its depth changes by that edge's shift.", "With r²SCAN, VASP also relaxed the states that are stable or nearly so in a larger supercell, of 160 atoms whose images lie 12.2 Å apart, and corrected them likewise. That changed their energies by +0.04 eV at +2, −0.02 eV at +1, +0.06 eV at +1 with the hole trapped and +0.05 eV at 0. The results include those changes, while the structures and the relaxation that follows a capture are the first cell's. Any other charge takes the change of the nearest one that was repeated without a trapped carrier. Counting from the valence-band top, the first cell alone gave (+1/0) at 1.16 eV.", "At the level (+1/0) the hole is localised on a single O (one with 3 Ga neighbours). Its energy is taken from the orbital that it empties, in the distorted cell with that orbital filled, since r²SCAN would spread it out, and moves with the valence-band top from r²SCAN to HSE06.", "At a charge of 0, it has 3 O at 1.39 to 1.42 Å, where Ga had 4 O at 1.83 to 1.87 Å (of which 1 O is now 2.45 Å away), and lies 0.5 Å off the site. At a charge of +1 the defect has the localised hole. 72% of its orbital is on one O. The O's 3 bonds to Ga, of 1.92 to 1.97 Å, lengthen by 0.06 Å.", "At a charge of +2 it or the atoms near it can rearrange, but the best such structure that was found misses being stable by 0.16 eV where it comes nearest: it has 4 O at 1.41 to 1.56 Å, where Ga had 4 O at 1.83 to 1.87 Å, and lies 0.4 Å off the site, and one O atom has moved 0.9 Å towards the defect's site, and two O have formed a bond of 1.52 Å.", "At a charge of +1 the defect can capture an electron from the conduction-band bottom, which frees 3.04 eV. The atoms then move, by 2.3 amu^½ Å in mass-weighted distance, and give 1.14 eV to phonons, so the emission peaks at 1.91 eV. Of that relaxation, 0.34 eV is the correction for the cell's size, mostly for the ions' polarisation beyond it. The motion and its forces are only those within the cell. By the forces that set off that motion, the phonons' mean energy is 62 meV, and so the Huang–Rhys factor is 18. That makes the band 0.63 eV wide at half its height in the cold, and 0.69 eV at 300 K. The two states' parabolas cross 0.80 eV up, which is the classical barrier to capture without light. Any error in HSE06's gap passes into these energies. Stiff modes rule the phonons' mean energy, so the Huang–Rhys factor is a lower bound. In our tests of an earlier version of this method in GaN, emission peaks were 0.15 to 0.9 eV too low, or 4 to 26% of its gap.", "By this method a hole also traps itself in the perfect crystal, by 0.68 eV, so no more than the rest of its depth binds it to the defect.", "O₂ is taken as no richer than at 1000 K and 1 bar, and all else is at 0 K. With the Fermi level less than 0.10 eV above the valence-band top its energy is below zero, so it would form until it had pushed the Fermi level back.", "HSE06 often makes so wide a gap too narrow, by a few tenths of an eV or, in the widest, by over 2 eV, so levels may lie further from one edge or both than is given, and one just inside the true gap may be missed. The edges' error also passes into the formation energies of charged states, and of those with a shallow or localised carrier.", "The chemical potentials rest on energies at 0 K in r²SCAN, by our DFT code, of the elements, the host and any competing phases, each relaxed within its symmetry and searched for lower magnetic states in small cells. Those phases were picked from lists of known and predicted crystals by earlier calculations and learned potentials' estimates, so one may have been missed. Unmeasured cells that seem to be only the host with a little of the guest weren't counted.", "The formation energy depends only on the difference between the two chemical potentials, and other pairs may give the same."], "on HSE06": ["Our DFT code then relaxed the perfect cell and five of the defect's structures in HSE06, on the same lattice. The perfect cell's atoms moved by up to 0.02 Å, which gained 0.04 eV, and the defect's structures were given the same moves beforehand. The valence-band top and the gap of 4.21 eV are HSE06's by our DFT code for the crystal's own cell, whose atoms were relaxed likewise, but on a k-mesh and with its symmetry kept. That widened the gap by 0.01 eV.", "At each structure's end our DFT code searched for a lower electronic state, with the net spin free. The atoms were held in that search, so it can miss a state that is lower only once they have moved. For the states that count it found none more than 0.03 eV lower.", "With r²SCAN, VASP also relaxed the states that are stable or nearly so in a larger supercell, of 160 atoms whose images lie 12.2 Å apart, and corrected them likewise. That changed their energies by +0.04 eV at +2, +0.06 eV at +1 and +0.05 eV at 0. HSE06 wasn't run in that cell, and its energies at those charges are given the same changes. Any other charge takes the change of the nearest one that was repeated without a trapped carrier. Where its own hole is spread and not trapped, that state takes the change of the one without it.", "As the Fermi level rises through the gap, the defect's charge goes from +2 to +1, then 0. (+2/+1) lies 0.46 eV above the valence-band top and 3.75 eV below the conduction-band bottom. (+1/0) lies 0.86 eV above the valence-band top and 3.35 eV below the conduction-band bottom. No negative state was found to be stable in the gap.", "Counting from the valence-band top, the study from r²SCAN's energies, in HSE06's gap of 4.20 eV on r²SCAN's structure, has (+1/0) at 1.15 eV. That study's energy at a charge of +1 isn't plain r²SCAN's, whose self-interaction tends to spread a carrier. The trapped hole's energy is taken from its orbital, as calculated in the same structure without that carrier.", "At a charge of 0, it has 3 O at 1.39 to 1.42 Å, where Ga had 4 O at 1.83 to 1.86 Å (of which 1 O is now 2.52 Å away), and lies 0.6 Å off the site. At a charge of +1, with one unpaired electron and 78% of the atoms' spin on one O, it has 3 O at 1.37 to 1.41 Å, where Ga had 4 O at 1.83 to 1.86 Å (of which 1 O is now 2.72 Å away), and lies 0.7 Å off the site. At a charge of +2, it has 4 O at 1.41 to 1.55 Å, where Ga had 4 O at 1.83 to 1.86 Å, and lies 0.4 Å off the site, and one O atom has moved 0.9 Å towards the defect's site, and two O have formed a bond of 1.49 Å.", "The defect's own relaxation in HSE06 gained 0.04 eV at +2, 0.03 eV at +1 and 0.04 eV at 0. With self-interaction taken out, the study in r²SCAN traps a hole 1.15 eV from the valence-band top, at a charge of +1. Methods can differ by half an eV or more on such a carrier, even on one structure.", "At a charge of +1 the defect can capture an electron from the conduction-band bottom, which frees 3.35 eV. The atoms then move, by 2.4 amu^½ Å in mass-weighted distance, and give 1.33 eV to phonons, so the emission peaks at 2.01 eV. Of that relaxation, 0.35 eV is the correction for the cell's size, mostly for the ions' polarisation beyond it. The motion and its forces are only those within the cell. By the forces that set off that motion, the phonons' mean energy is 61 meV, and so the Huang–Rhys factor is 22. That makes the band 0.67 eV wide at half its height in the cold, and 0.74 eV at 300 K. The two states' parabolas cross 0.76 eV up, which is the classical barrier to capture without light. Any error in HSE06's gap passes into these energies. Stiff modes rule the phonons' mean energy, so the Huang–Rhys factor is a lower bound. This hybrid's light, as it's calculated here, wasn't checked against measurement.", "In the study in r²SCAN, the last hole at a charge of +2 is bound hardly more deeply, if at all, than one that traps itself in the perfect crystal, which gains 0.68 eV with its self-interaction avoided. So it may belong or pass to the host, and that charge may not be stable. HSE06 often makes so wide a gap too narrow, by a few tenths of an eV or, in the widest, by over 2 eV, so levels may lie further from one edge or both than is given, and one just inside the true gap may be missed.", "The search didn't go past a charge of +2, at which two O are bonded to each other. Such a state can often take a further hole, so a higher charge may be stable.", "The search can miss holes that are trapped on separate anions, and the hybrid was given a further start for them only where its notes say so, on one choice of atoms. So a state with several holes may lie lower than any here, by some tenths of an eV or more, which would move or add levels on the valence band's side.", "At a charge of +2, some of the holes are in a bond between the host's own O atoms. In HSE06 the lowest such bond that we found in the perfect crystal, calculated likewise, has its own level (+2/0) 0.34 eV above the valence-band top. To move two of the defect's holes into one far away would cost 0.64 eV at +2.", "This B has no valence electron left to give once the defect's charge is 0, so at +2 the further holes are on the host's atoms."], "on DD-RSH-CAM": ["Our DFT code then relaxed the perfect cell and five of the defect's structures in DD-RSH-CAM, on the same lattice. The perfect cell's atoms moved by up to 0.06 Å, which gained 0.19 eV, and the defect's structures were given the same moves beforehand. The valence-band top and the gap of 5.72 eV are DD-RSH-CAM's by our DFT code for the crystal's own cell, whose atoms were relaxed likewise, but on a k-mesh and with its symmetry kept. That widened the gap by 0.04 eV. DD-RSH-CAM's share of exact exchange falls from 100% at short range to 26% at long range, which is the inverse of the crystal's electronic permittivity, and is half way between at 0.3 Å.", "At each structure's end our DFT code searched for a lower electronic state, with the net spin free. The atoms were held in that search, so it can miss a state that is lower only once they have moved. For the states that count it found none more than 0.03 eV lower.", "With r²SCAN, VASP also relaxed the states that are stable or nearly so in a larger supercell, of 160 atoms whose images lie 12.2 Å apart, and corrected them likewise. That changed their energies by +0.04 eV at +2, +0.06 eV at +1 and +0.05 eV at 0. DD-RSH-CAM wasn't run in that cell, and its energies at those charges are given the same changes. Any other charge takes the change of the nearest one that was repeated without a trapped carrier. Where its own hole is spread and not trapped, that state takes the change of the one without it.", "As the Fermi level rises through the gap, the defect's charge goes from +2 to +1, then 0. (+2/+1) lies 1.34 eV above the valence-band top and 4.38 eV below the conduction-band bottom. (+1/0) lies 2.18 eV above the valence-band top and 3.54 eV below the conduction-band bottom. No negative state was found to be stable in the gap.", "Counting from the valence-band top, the study from r²SCAN's energies, in HSE06's gap of 4.2 eV, has (+1/0) at 1.15 eV. That puts (+1/0) 3.04 eV below HSE06's conduction-band bottom. That study's energy at a charge of +1 isn't plain r²SCAN's, whose self-interaction tends to spread a carrier. The trapped hole's energy is taken from its orbital, as calculated in the same structure without that carrier.", "At a charge of 0, it has 3 O at 1.38 to 1.41 Å, where Ga had 4 O at 1.83 to 1.86 Å (of which 1 O is now 2.61 Å away), and lies 0.6 Å off the site. At a charge of +1, with one unpaired electron and 83% of the atoms' spin on one O, it has 3 O at 1.36 to 1.40 Å, where Ga had 4 O at 1.83 to 1.86 Å (of which 1 O is now 2.74 Å away), and lies 0.7 Å off the site. At a charge of +2, it has 4 O at 1.40 to 1.54 Å, where Ga had 4 O at 1.83 to 1.86 Å, and lies 0.4 Å off the site, and one O atom has moved 0.9 Å towards the defect's site, and two O have formed a bond of 1.46 Å.", "The defect's own relaxation in DD-RSH-CAM gained 0.11 eV at +2, 0.06 eV at +1 and 0.09 eV at 0. With self-interaction taken out, the study in r²SCAN traps a hole 1.15 eV from the valence-band top, at a charge of +1. Methods can differ by half an eV or more on such a carrier, even on one structure.", "At a charge of +1 the defect can capture an electron from the conduction-band bottom, which frees 3.54 eV. The atoms then move, by 2.5 amu^½ Å in mass-weighted distance, and give 1.47 eV to phonons, so the emission peaks at 2.07 eV. Of that relaxation, 0.36 eV is the correction for the cell's size, mostly for the ions' polarisation beyond it. The motion and its forces are only those within the cell. By the forces that set off that motion, the phonons' mean energy is 61 meV, and so the Huang–Rhys factor is 24. That makes the band 0.71 eV wide at half its height in the cold, and 0.78 eV at 300 K. The two states' parabolas cross 0.73 eV up, which is the classical barrier to capture without light. Any error in DD-RSH-CAM's gap passes into these energies. Stiff modes rule the phonons' mean energy, so the Huang–Rhys factor is a lower bound. This hybrid's light, as it's calculated here, wasn't checked against measurement.", "In the study in r²SCAN, the last hole at a charge of +2 is bound hardly more deeply, if at all, than one that traps itself in the perfect crystal, which gains 0.68 eV with its self-interaction avoided. So it may belong or pass to the host, and that charge may not be stable. In our tests on oxides of Zn, Cd or main-group metals, DD-RSH-CAM's gap was usually wider than the measured one, in nine of them by 0.7 eV on average. So this gap may be too wide, and levels may lie nearer one edge or both than is given.", "The search didn't go past a charge of +2, at which two O are bonded to each other. Such a state can often take a further hole, so a higher charge may be stable.", "The search can miss holes that are trapped on separate anions, and the hybrid was given a further start for them only where its notes say so, on one choice of atoms. So a state with several holes may lie lower than any here, by some tenths of an eV or more, which would move or add levels on the valence band's side.", "At a charge of +2, some of the holes are in a bond between the host's own O atoms. In DD-RSH-CAM the lowest such bond that we found in the perfect crystal, calculated likewise, has its own level (+2/0) 1.40 eV above the valence-band top. To move two of the defect's holes into one far away would cost 0.73 eV at +2.", "This B has no valence electron left to give once the defect's charge is 0, so at +2 the further holes are on the host's atoms."]}, "run_times": ["HSE06 single point, with a search for lower states, in our DFT code (80 atoms): 13 s on one H100.", "HSE06 relaxation, with a search for lower states, in our DFT code (80 atoms): 15 s on one H100.", "HSE06 band edges of the host in our DFT code (10 atoms): 18 s on 16 vCPUs (AMD EPYC).", "HSE06 relaxation of the host's own cell in our DFT code (10 atoms): 97 s on 8 vCPUs (Intel Xeon).", "HSE06 band edges of the host in our DFT code (10 atoms): 29 s on 8 vCPUs (AMD EPYC).", "HSE06 relaxation, with a search for lower states, in our DFT code, 5 runs (80 atoms): 419 to 1,194 s each on 8 vCPUs (AMD EPYC).", "DD-RSH-CAM single point, with a search for lower states, in our DFT code (80 atoms): 28 s on one H100.", "DD-RSH-CAM relaxation, with a search for lower states, in our DFT code (80 atoms): 19 s on one H200.", "DD-RSH-CAM band edges of the host in our DFT code (10 atoms): 24 s on 16 vCPUs (AMD EPYC).", "DD-RSH-CAM relaxation of the host's own cell in our DFT code (10 atoms): 240 s on 8 vCPUs (Intel Xeon).", "DD-RSH-CAM band edges of the host in our DFT code (10 atoms): 210 s on 8 vCPUs (Intel Xeon).", "DD-RSH-CAM relaxation, with a search for lower states, in our DFT code, 5 runs (80 atoms): 676 to 2,120 s each on 8 vCPUs (AMD EPYC).", "HSE06 single point, with a search for lower states, in our DFT code (80 atoms): 117 s on 8 vCPUs (Intel Xeon).", "DD-RSH-CAM single point, with a search for lower states, in our DFT code (80 atoms): 175 s on 8 vCPUs (Intel Xeon).", "HSE06 single point of a reference in our DFT code, 2 runs (4 to 12 atoms): 20 to 37 s each on 8 vCPUs (AMD EPYC).", "r²SCAN single point, with a search for lower states, in our DFT code, 3 runs (80 atoms): 33 to 75 s each on 8 vCPUs (AMD EPYC).", "r²SCAN single point of a reference in our DFT code, 2 runs (4 to 12 atoms): 4 s each on 8 vCPUs (AMD EPYC)."]}